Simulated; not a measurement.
{"formula": "Er2Rh3Si", "space_group": "R-3m", "property": "surface energy and work function", "of": {"face": "(1 0 -1 1)", "termination": "half a plane of Rh, with Er at 0.57 Å beneath it as cut"}, "method": {"name": "r²SCAN on a slab", "program": "our DFT code", "known_error": "In our r²SCAN tests, work functions were 0.2 eV too low on average and up to 0.7 (37 faces of 16 crystals), and five elements' mean surface energies within 21% of measurement; compounds' are untested."}, "notes": ["The surface stress is rough: in our test on one face of a metal, it went from 0.8 to 1.9 N/m with the mesh and the thickness.", "The cut leaves half of one plane on each side, and a face that ends in a whole plane can have very different values.", "The cut breaks 30.6 Er–Rh (2.82 to 3.14 Å), 13.1 Er–Er (2.98 to 3.30 Å), 8.8 Er–Si (3.22 Å), 8.8 Rh–Rh (2.76 Å) and 4.4 Rh–Si (2.49 Å) bonds per nm², for the two new faces together.", "The slab is bare and stoichiometric. A learned potential (PET-OMat) chose its cut and starting positions, from which r²SCAN relaxed it. A reconstruction may have been missed, and no other thickness was tried.", "The remaining notes are on the crystal's structure and ground state.", "Er is calculated as trivalent, with its 4f electrons held in the core, so their moment and levels are left out. Its PAW file is pslibrary's, regenerated with an added f projector that was set by agreement with VASP."], "structure": {"cell": {"a": 5.521, "c": 11.462}, "sites": [["Er", "6c", 0, 0, 0.3701], ["Rh", "9d", 0.5, 0, 0.5], ["Si", "3a", 0, 0, 0]], "relaxed_in": "r²SCAN", "starting_structure": "a calculated one from the Materials Project", "slab": {"atoms": 48, "thickness_A": 17.7, "surface_cell": {"a": 4.98, "b": 9.26, "gamma": 97.1}}}, "values": {"surface_energy_J_per_m2": 1.77, "work_function_eV": 3.15, "tensile_surface_stress_averaged_over_directions_N_per_m": 3.0, "outer_atoms_move_out_from_slab_middle_A": {"Rh": -0.16}}, "ground_state": {"method": "r²SCAN", "program": "our DFT code", "energy_above_hull_meV_per_atom": 10, "magnetic_order_without_4f_moments": "none"}, "notes_on_the_results": {"notes": ["Another cut of this face gives 1.83 J/m², as the mean of its two sides."]}, "run_times": {"this_property": ["The learned potential PET-OMat, first guess at the structure, which DFT may not use (6 atoms): 19 s on 4 vCPUs (Intel Xeon).", "The learned potential PET-OMat, screening and relaxations of candidate slabs, 3 runs (at most 112 atoms): from 50 s (1 face) to 2.4 min (12 faces) on 16 vCPUs (AMD EPYC), summing to 4.3 min.", "Our DFT code, r²SCAN relaxation in a fixed cell, 6 runs (cell with vacuum): from 40 s (24 atoms, 49 k-points, 6 steps) to 4.2 min (48 atoms, 28 k-points, 7 steps) on 16 vCPUs, summing to 10 min.", "Our DFT code, r²SCAN single point, 9 runs: from 19 s (24 atoms, 100 k-points, cell with vacuum) to 2.0 min (48 atoms, 66 k-points, cell with vacuum) on 16 vCPUs, summing to 8.4 min.", "Our DFT code, r²SCAN single point, 3 runs (6 atoms): from 38 s (1,700 k-points) to 69 s (1,980 k-points) on 4 vCPUs (AMD EPYC), summing to 2.5 min.", "Together these used 6.3 vCPU-hours.", "These runs were for 6 cuts of its faces together."]}}